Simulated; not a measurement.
{"material": "amorphous Ga₂O₃ on GaAs", "family": "amorphous insulators on silicon, germanium and other cubic channels", "design": {"channel": "GaAs", "host": "Ga", "guest": null, "share": 0.5, "nitrogen": 0}, "what": "one periodic stack of amorphous Ga₂O₃ and GaAs(001), with two interfaces", "formula": "Ga110As40O105", "method": "A stack is periodic, with two abrupt interfaces on GaAs(001), and has no native oxide, interlayer, hydrogen or fixed charge. Both of the channel's faces end in Ga. The insulator has just enough extra anions to take the electrons of the faces' cut bonds. The insulator was melted and quenched between the faces by the learned potential PET-MAD, with every mass set to 25 u, under restraints that keep the channel whole, its back bonds free of anions, the anions apart and the film unpolarised. Then r²SCAN relaxed it for up to about eight steps at one k-point, with the channel's inner planes held, and lined up the two sides by the potentials at their atoms. The insulator's edges are medians over 6 cells of the glass alone, which PET-MAD quenched and r²SCAN relaxed. They are from PBE0 with 1/ε∞ of exact exchange, in one snapshot of PET-MAD's zero-point and 300 K vibrations. The channel's edges are HSE06's at r²SCAN's lattice, with the valence edge raised as spin–orbit coupling raises r²SCAN's. The code is our DFT code, but for the channel's lattice and spin–orbit shift and the glass's ε∞, which are VASP's.", "check_against_measurements": {"summary": "This method failed its check, against internal photoemission from one group on 12 channels and photoemission from seven groups on silicon. Between channels, a change in the insulator's conduction edge over the channel's valence edge was 0.68 eV off (root mean square), where 0.5 was allowed and predicting no change gives 0.70. A change of insulator was 0.69 eV off for electrons, against 0.64, and 0.87 for holes, against 0.92. Without silica, both were about twice as far off as predicting no change. Against internal photoemission, the conduction edges of insulators other than silica lay 0.5 eV too low on silicon, on average, and 0.5 eV too high on germanium. Barriers for holes were 0.7 eV too high on average, and Al₂O₃'s and HfO₂'s on silicon 0.9 to 2.3 eV too high. Nine of the alloy channels weren't compared, SiGe among them. The channel's gap, which the barrier for electrons subtracts, is unchecked, as are the density, the permittivity and the bonds.", "properties": {}}, "caveats": ["The potential feels no long-range field, and it sets where the ions near the interface end up, and so the interface's dipole. Melting eight pairs again in r²SCAN moved their mean barriers by up to 0.7 eV, and the standard errors leave that out.", "A stack has a gap if r²SCAN gives it over 0.3 eV at its one k-point. The others are averaged in, and the mean is unsound if they are the majority.", "By our own rule, a cell is partly crystallised if its cations' strongest Bragg peak is over half a perfect crystal's. Glassy ones have 0.15 to 0.4 of it, and some lie between.", "The hybrid's gaps of these glasses can miss those of real films by about 2 eV either way. Silica's is 9.9 eV against a measured 8.9 (Afanas'ev and Stesmans, 2000)."], "this_stack": {"electron_barrier_ev": -0.106, "hole_barrier_ev": 3.561, "r2scan_gap_at_one_k_point_ev": 1.013}, "mean_of_all_stacks": {"electron_barrier_ev": 0.021, "hole_barrier_ev": 3.433, "percent_with_a_gap": 100.0}, "partly_crystallised": false, "strongest_bragg_peak_of_the_cations": 0.162, "mean_atom_of_the_channel_faces": {"bonds_to_insulator_anions": 2.0, "bonds_to_insulator_cations": 0.062, "bonds_along_the_face": 0.0, "share_with_under_four_bonds": 0.0}, "largest_force_left_ev_angstrom": 0.152, "quench_ps": 14.7, "structure_from_learned_potential": {"lattice_angstrom": [[11.336, 0.0, 0.0], [0.0, 11.336, 0.0], [0.0, 0.0, 32.295]], "sites_fractional": [["Ga", 0.0353, 0.035, 0.4289], ["Ga", 0.2291, 0.2593, 0.4408], ["Ga", 0.0072, 0.5238, 0.4329], ["Ga", 0.222, 0.743, 0.4429], ["Ga", 0.488, 0.9833, 0.4461], ["Ga", 0.8049, 0.3009, 0.4466], ["Ga", 0.5406, 0.5329, 0.4368], ["Ga", 0.7281, 0.7534, 0.4396], ["As", 0.1221, 0.3825, 0.3918], ["As", 0.3821, 0.1386, 0.4025], ["As", 0.1352, 0.8795, 0.3919], ["As", 0.3737, 0.6292, 0.4001], ["As", 0.6445, 0.3807, 0.3982], ["As", 0.8762, 0.1415, 0.3972], ["As", 0.6169, 0.8841, 0.3952], ["As", 0.8707, 0.6449, 0.3943], ["Ga", 0.0012, 0.2547, 0.3497], ["Ga", 0.2632, 0.0097, 0.3525], ["Ga", 0.0028, 0.7576, 0.3504], ["Ga", 0.2564, 0.5035, 0.3521], ["Ga", 0.5065, 0.2546, 0.3545], ["Ga", 0.7507, 0.0054, 0.3528], ["Ga", 0.4957, 0.7518, 0.3525], ["Ga", 0.7567, 0.5076, 0.3513], ["As", 0.125, 0.125, 0.3072], ["As", 0.375, 0.375, 0.3072], ["As", 0.125, 0.625, 0.3072], ["As", 0.375, 0.875, 0.3072], ["As", 0.625, 0.125, 0.3072], ["As", 0.875, 0.375, 0.3072], ["As", 0.625, 0.625, 0.3072], ["As", 0.875, 0.875, 0.3072], ["Ga", 0.0, 0.0, 0.2633], ["Ga", 0.25, 0.25, 0.2633], ["Ga", 0.0, 0.5, 0.2633], ["Ga", 0.25, 0.75, 0.2633], ["Ga", 0.5, 0.0, 0.2633], ["Ga", 0.75, 0.25, 0.2633], ["Ga", 0.5, 0.5, 0.2633], ["Ga", 0.75, 0.75, 0.2633], ["As", 0.125, 0.375, 0.2194], ["As", 0.375, 0.125, 0.2194], ["As", 0.125, 0.875, 0.2194], ["As", 0.375, 0.625, 0.2194], ["As", 0.625, 0.375, 0.2194], ["As", 0.875, 0.125, 0.2194], ["As", 0.625, 0.875, 0.2194], ["As", 0.875, 0.625, 0.2194], ["Ga", 0.0, 0.25, 0.1755], ["Ga", 0.25, 0.0, 0.1755], ["Ga", 0.0, 0.75, 0.1755], ["Ga", 0.25, 0.5, 0.1755], ["Ga", 0.5, 0.25, 0.1755], ["Ga", 0.75, 0.0, 0.1755], ["Ga", 0.5, 0.75, 0.1755], ["Ga", 0.75, 0.5, 0.1755], ["As", 0.125, 0.125, 0.1316], ["As", 0.375, 0.375, 0.1316], ["As", 0.125, 0.625, 0.1316], ["As", 0.375, 0.875, 0.1316], ["As", 0.625, 0.125, 0.1316], ["As", 0.875, 0.375, 0.1316], ["As", 0.625, 0.625, 0.1316], ["As", 0.875, 0.875, 0.1316], ["Ga", 0.9979, 0.9981, 0.0846], ["Ga", 0.2497, 0.2449, 0.0888], ["Ga", 0.9979, 0.4981, 0.0857], ["Ga", 0.2488, 0.7513, 0.0888], ["Ga", 0.5047, 0.9979, 0.0875], ["Ga", 0.7494, 0.25, 0.0851], ["Ga", 0.5084, 0.4974, 0.0866], ["Ga", 0.7553, 0.7438, 0.0847], ["As", 0.1164, 0.3579, 0.0451], ["As", 0.3768, 0.1245, 0.0467], ["As", 0.1242, 0.8641, 0.0415], ["As", 0.3786, 0.6276, 0.047], ["As", 0.6273, 0.3745, 0.0382], ["As", 0.8692, 0.1228, 0.0387], ["As", 0.627, 0.8703, 0.0423], ["As", 0.8807, 0.6196, 0.0362], ["Ga", 0.974, 0.2654, 0.9937], ["Ga", 0.2594, 0.9924, 0.0044], ["Ga", 0.0471, 0.7062, 0.9935], ["Ga", 0.2585, 0.4824, 0.0125], ["Ga", 0.4743, 0.2613, 0.9994], ["Ga", 0.7237, 0.0122, 0.9957], ["Ga", 0.4697, 0.7772, 0.002], ["Ga", 0.7717, 0.4756, 0.9904], ["Ga", 0.2696, 0.6264, 0.8407], ["O", 0.7637, 0.9166, 0.7798], ["O", 0.2143, 0.3558, 0.7182], ["O", 0.6971, 0.5254, 0.941], ["Ga", 0.4704, 0.4222, 0.8403], ["O", 0.2323, 0.0221, 0.5362], ["O", 0.2899, 0.9939, 0.8111], ["O", 0.4111, 0.2499, 0.5312], ["Ga", 0.8893, 0.4232, 0.5231], ["O", 0.2401, 0.3598, 0.7994], ["O", 0.4943, 0.4773, 0.6513], ["O", 0.1709, 0.1417, 0.6068], ["Ga", 0.8852, 0.8523, 0.7505], ["Ga", 0.9926, 0.5968, 0.857], ["Ga", 0.4306, 0.9474, 0.6052], ["Ga", 0.6281, 0.5802, 0.5244], ["Ga", 0.1571, 0.9826, 0.5956], ["O", 0.0734, 0.7514, 0.6808], ["O", 0.14, 0.1581, 0.7726], ["O", 0.4214, 0.1005, 0.5865], ["O", 0.0372, 0.7293, 0.9384], ["Ga", 0.5636, 0.233, 0.7647], ["O", 0.4448, 0.9803, 0.6682], ["O", 0.7438, 0.4044, 0.6384], ["O", 0.9099, 0.35, 0.5757], ["O", 0.9966, 0.3817, 0.7666], ["O", 0.3595, 0.8822, 0.9782], ["O", 0.5544, 0.5011, 0.571], ["O", 0.4684, 0.2442, 0.9416], ["Ga", 0.4697, 0.6365, 0.6666], ["O", 0.8871, 0.1529, 0.778], ["O", 0.2106, 0.3945, 0.91], ["Ga", 0.5923, 0.4782, 0.7431], ["Ga", 0.2137, 0.3078, 0.8577], ["O", 0.1594, 0.5779, 0.9805], ["O", 0.0426, 0.508, 0.526], ["Ga", 0.5456, 0.6851, 0.8356], ["O", 0.1043, 0.6283, 0.4595], ["O", 0.819, 0.3465, 0.8808], ["O", 0.2168, 0.5386, 0.6555], ["O", 0.5974, 0.9424, 0.5928], ["O", 0.1311, 0.1402, 0.4611], ["O", 0.6564, 0.1775, 0.8114], ["O", 0.3789, 0.307, 0.8638], ["Ga", 0.3008, 0.2175, 0.5811], ["Ga", 0.3108, 0.8945, 0.5133], ["O", 0.1202, 0.5594, 0.8201], ["Ga", 0.3532, 0.8901, 0.7024], ["O", 0.4646, 0.8184, 0.8465], ["O", 0.4204, 0.5762, 0.8252], ["Ga", 0.8382, 0.1183, 0.7251], ["O", 0.0466, 0.2992, 0.8499], ["O", 0.5422, 0.622, 0.7212], ["Ga", 0.7951, 0.6158, 0.7901], ["O", 0.8219, 0.8245, 0.6121], ["Ga", 0.5871, 0.7722, 0.7423], ["Ga", 0.1814, 0.4317, 0.5254], ["Ga", 0.966, 0.3425, 0.9023], ["O", 0.5858, 0.0891, 0.983], ["O", 0.4952, 0.7409, 0.9441], ["Ga", 0.3908, 0.4867, 0.6019], ["Ga", 0.9131, 0.4352, 0.6269], ["Ga", 0.2812, 0.2519, 0.7568], ["O", 0.7557, 0.857, 0.4813], ["O", 0.4439, 0.5021, 0.906], ["O", 0.7911, 0.9496, 0.9497], ["O", 0.9076, 0.4247, 0.4628], ["O", 0.0027, 0.2171, 0.9369], ["O", 0.0144, 0.9745, 0.907], ["O", 0.8372, 0.1041, 0.6083], ["Ga", 0.6965, 0.2467, 0.8628], ["O", 0.3678, 0.8862, 0.4604], ["Ga", 0.6531, 0.892, 0.5338], ["O", 0.9316, 0.7369, 0.5287], ["O", 0.0398, 0.9661, 0.6377], ["O", 0.8345, 0.7504, 0.6987], ["Ga", 0.6761, 0.0803, 0.6067], ["Ga", 0.819, 0.1637, 0.5452], ["O", 0.6026, 0.3339, 0.7166], ["Ga", 0.3725, 0.8555, 0.8026], ["O", 0.8875, 0.3824, 0.9688], ["O", 0.0044, 0.5045, 0.9031], ["Ga", 0.0112, 0.2407, 0.798], ["O", 0.0529, 0.3413, 0.6356], ["O", 0.3947, 0.6495, 0.614], ["O", 0.1746, 0.2892, 0.5496], ["O", 0.2086, 0.9554, 0.7173], ["O", 0.2714, 0.3828, 0.4768], ["O", 0.9221, 0.7001, 0.7729], ["O", 0.1515, 0.6878, 0.5735], ["O", 0.7832, 0.539, 0.5397], ["O", 0.2756, 0.8901, 0.6202], ["Ga", 0.4083, 0.3975, 0.5109], ["O", 0.1984, 0.0929, 0.968], ["Ga", 0.3721, 0.3676, 0.9243], ["Ga", 0.7263, 0.7886, 0.6572], ["Ga", 0.2008, 0.6502, 0.6936], ["O", 0.3224, 0.4931, 0.5469], ["O", 0.4414, 0.005, 0.9006], ["Ga", 0.2894, 0.7443, 0.5886], ["O", 0.029, 0.7542, 0.8501], ["O", 0.3445, 0.7318, 0.6911], ["O", 0.7589, 0.493, 0.7536], ["O", 0.8591, 0.0755, 0.8539], ["O", 0.6816, 0.1295, 0.9004], ["O", 0.2328, 0.6557, 0.8936], ["Ga", 0.0646, 0.9167, 0.6892], ["Ga", 0.0508, 0.2511, 0.586], ["O", 0.9829, 0.1651, 0.5406], ["O", 0.2457, 0.8904, 0.8941], ["O", 0.671, 0.7324, 0.5492], ["O", 0.5345, 0.4685, 0.4899], ["Ga", 0.8953, 0.8868, 0.5105], ["O", 0.5479, 0.0062, 0.5035], ["Ga", 0.3886, 0.8547, 0.9213], ["O", 0.657, 0.1808, 0.5622], ["O", 0.3999, 0.839, 0.5569], ["Ga", 0.0892, 0.8273, 0.8981], ["O", 0.1466, 0.6097, 0.7451], ["O", 0.2503, 0.75, 0.803], ["Ga", 0.5163, 0.1321, 0.5397], ["O", 0.6697, 0.1057, 0.7342], ["O", 0.1989, 0.7838, 0.4979], ["Ga", 0.0861, 0.6765, 0.522], ["O", 0.9206, 0.9807, 0.7119], ["O", 0.7948, 0.9854, 0.5422], ["Ga", 0.0867, 0.7238, 0.7902], ["Ga", 0.1528, 0.5481, 0.9248], ["Ga", 0.8829, 0.4101, 0.7272], ["O", 0.6354, 0.8685, 0.6973], ["Ga", 0.555, 0.5995, 0.9252], ["Ga", 0.7354, 0.4927, 0.8822], ["Ga", 0.9113, 0.9596, 0.6009], ["O", 0.4174, 0.1706, 0.7517], ["O", 0.7939, 0.2783, 0.5031], ["Ga", 0.0876, 0.0659, 0.5147], ["O", 0.3151, 0.3435, 0.6193], ["O", 0.8935, 0.602, 0.6165], ["O", 0.5187, 0.3907, 0.7844], ["O", 0.6289, 0.1442, 0.6557], ["O", 0.0268, 0.9431, 0.5601], ["Ga", 0.8451, 0.0213, 0.9053], ["O", 0.6189, 0.3919, 0.8606], ["O", 0.6351, 0.6418, 0.4652], ["Ga", 0.5458, 0.1067, 0.9287], ["O", 0.2039, 0.1469, 0.8785], ["O", 0.6475, 0.6951, 0.7895], ["O", 0.3632, 0.3905, 0.9837], ["Ga", 0.7735, 0.0565, 0.8073], ["O", 0.6292, 0.6669, 0.6425], ["Ga", 0.6314, 0.5115, 0.6208], ["Ga", 0.1447, 0.4594, 0.7667], ["Ga", 0.198, 0.3812, 0.6604], ["Ga", 0.305, 0.0283, 0.8685], ["Ga", 0.6931, 0.2862, 0.6735], ["Ga", 0.8266, 0.6836, 0.5698], ["Ga", 0.58, 0.0291, 0.6953], ["Ga", 0.1621, 0.9987, 0.7729], ["O", 0.941, 0.4996, 0.6848], ["O", 0.9989, 0.9677, 0.4792], ["O", 0.84, 0.5615, 0.8413], ["O", 0.6392, 0.6352, 0.8767], ["O", 0.4518, 0.8665, 0.7522], ["O", 0.0506, 0.8807, 0.7713], ["Ga", 0.1085, 0.0981, 0.9234], ["O", 0.8419, 0.2664, 0.7], ["Ga", 0.9409, 0.6579, 0.6699]]}, "structure_after_r2scan": {"lattice_angstrom": [[11.336, 0.0, 0.0], [0.0, 11.336, 0.0], [0.0, 0.0, 32.295]], "sites_fractional": [["Ga", 0.0321, 0.0322, 0.4319], ["Ga", 0.2415, 0.2621, 0.4397], ["Ga", 0.0035, 0.5138, 0.4321], ["Ga", 0.2132, 0.7319, 0.4425], ["Ga", 0.493, 0.9853, 0.448], ["Ga", 0.7992, 0.2955, 0.4431], ["Ga", 0.5353, 0.5357, 0.4354], ["Ga", 0.7388, 0.7563, 0.442], ["As", 0.1253, 0.3802, 0.3918], ["As", 0.3869, 0.1368, 0.4025], ["As", 0.132, 0.8782, 0.3939], ["As", 0.3712, 0.6316, 0.3996], ["As", 0.6406, 0.3822, 0.3976], ["As", 0.8769, 0.1375, 0.3968], ["As", 0.6212, 0.8831, 0.3974], ["As", 0.8724, 0.6428, 0.3949], ["Ga", 0.0019, 0.2531, 0.3498], ["Ga", 0.2624, 0.008, 0.3534], ["Ga", 0.0026, 0.7569, 0.3504], ["Ga", 0.2561, 0.5041, 0.3514], ["Ga", 0.5064, 0.2549, 0.3536], ["Ga", 0.7502, 0.0039, 0.3527], ["Ga", 0.4975, 0.7537, 0.3529], ["Ga", 0.7561, 0.5072, 0.3511], ["As", 0.125, 0.125, 0.3072], ["As", 0.375, 0.375, 0.3072], ["As", 0.125, 0.625, 0.3072], ["As", 0.375, 0.875, 0.3072], ["As", 0.625, 0.125, 0.3072], ["As", 0.875, 0.375, 0.3072], ["As", 0.625, 0.625, 0.3072], ["As", 0.875, 0.875, 0.3072], ["Ga", 0.0, 0.0, 0.2633], ["Ga", 0.25, 0.25, 0.2633], ["Ga", 0.0, 0.5, 0.2633], ["Ga", 0.25, 0.75, 0.2633], ["Ga", 0.5, 0.0, 0.2633], ["Ga", 0.75, 0.25, 0.2633], ["Ga", 0.5, 0.5, 0.2633], ["Ga", 0.75, 0.75, 0.2633], ["As", 0.125, 0.375, 0.2194], ["As", 0.375, 0.125, 0.2194], ["As", 0.125, 0.875, 0.2194], ["As", 0.375, 0.625, 0.2194], ["As", 0.625, 0.375, 0.2194], ["As", 0.875, 0.125, 0.2194], ["As", 0.625, 0.875, 0.2194], ["As", 0.875, 0.625, 0.2194], ["Ga", 0.0, 0.25, 0.1755], ["Ga", 0.25, 0.0, 0.1755], ["Ga", 0.0, 0.75, 0.1755], ["Ga", 0.25, 0.5, 0.1755], ["Ga", 0.5, 0.25, 0.1755], ["Ga", 0.75, 0.0, 0.1755], ["Ga", 0.5, 0.75, 0.1755], ["Ga", 0.75, 0.5, 0.1755], ["As", 0.125, 0.125, 0.1316], ["As", 0.375, 0.375, 0.1316], ["As", 0.125, 0.625, 0.1316], ["As", 0.375, 0.875, 0.1316], ["As", 0.625, 0.125, 0.1316], ["As", 0.875, 0.375, 0.1316], ["As", 0.625, 0.625, 0.1316], ["As", 0.875, 0.875, 0.1316], ["Ga", 0.999, 0.9954, 0.085], ["Ga", 0.2505, 0.2433, 0.0888], ["Ga", 0.9985, 0.4962, 0.0856], ["Ga", 0.2493, 0.7494, 0.089], ["Ga", 0.506, 0.9954, 0.087], ["Ga", 0.7506, 0.247, 0.0852], ["Ga", 0.5092, 0.4943, 0.0872], ["Ga", 0.7565, 0.7423, 0.0848], ["As", 0.1151, 0.353, 0.0449], ["As", 0.3731, 0.118, 0.0459], ["As", 0.1201, 0.8565, 0.0417], ["As", 0.3767, 0.6205, 0.0475], ["As", 0.6234, 0.3678, 0.0384], ["As", 0.8686, 0.116, 0.0389], ["As", 0.6273, 0.8654, 0.0411], ["As", 0.8781, 0.6148, 0.0358], ["Ga", 0.972, 0.2582, 0.9945], ["Ga", 0.2555, 0.9822, 0.0047], ["Ga", 0.0439, 0.6977, 0.993], ["Ga", 0.2576, 0.4765, 0.0122], ["Ga", 0.4724, 0.2523, 0.999], ["Ga", 0.7252, 0.0065, 0.9941], ["Ga", 0.4694, 0.7656, 0.0029], ["Ga", 0.7679, 0.4669, 0.9916], ["Ga", 0.2641, 0.6059, 0.8404], ["O", 0.7573, 0.8883, 0.7812], ["O", 0.1931, 0.3285, 0.7196], ["O", 0.6898, 0.5073, 0.9414], ["Ga", 0.4671, 0.4055, 0.8425], ["O", 0.2178, 0.0094, 0.5379], ["O", 0.2843, 0.9704, 0.812], ["O", 0.4197, 0.2488, 0.5383], ["Ga", 0.8904, 0.4111, 0.5217], ["O", 0.2281, 0.3395, 0.7994], ["O", 0.4728, 0.4575, 0.6481], ["O", 0.1609, 0.1252, 0.6074], ["Ga", 0.8783, 0.8272, 0.7509], ["Ga", 0.9838, 0.5812, 0.8581], ["Ga", 0.4253, 0.9301, 0.6046], ["Ga", 0.6349, 0.5758, 0.5197], ["Ga", 0.1481, 0.9663, 0.5948], ["O", 0.0677, 0.7226, 0.6803], ["O", 0.1294, 0.1319, 0.7747], ["O", 0.4143, 0.0827, 0.5864], ["O", 0.0265, 0.727, 0.9385], ["Ga", 0.54, 0.2253, 0.7652], ["O", 0.4375, 0.9563, 0.6685], ["O", 0.7234, 0.386, 0.6365], ["O", 0.9038, 0.3368, 0.5745], ["O", 0.9818, 0.3581, 0.7675], ["O", 0.3584, 0.8702, 0.9799], ["O", 0.5563, 0.4834, 0.5626], ["O", 0.4561, 0.2248, 0.9418], ["Ga", 0.4667, 0.6185, 0.6654], ["O", 0.8818, 0.1291, 0.7678], ["O", 0.2038, 0.3736, 0.9093], ["Ga", 0.5849, 0.4603, 0.7434], ["Ga", 0.2065, 0.2862, 0.8567], ["O", 0.1553, 0.5691, 0.9794], ["O", 0.0464, 0.4836, 0.5251], ["Ga", 0.5406, 0.6654, 0.8353], ["O", 0.1015, 0.6154, 0.4604], ["O", 0.8112, 0.3241, 0.8844], ["O", 0.2096, 0.5046, 0.6558], ["O", 0.5914, 0.9251, 0.5939], ["O", 0.131, 0.1487, 0.4599], ["O", 0.6412, 0.1608, 0.8048], ["O", 0.3718, 0.2883, 0.8628], ["Ga", 0.2937, 0.197, 0.5814], ["Ga", 0.3032, 0.8893, 0.5123], ["O", 0.1101, 0.5413, 0.8201], ["Ga", 0.3514, 0.8643, 0.7033], ["O", 0.4604, 0.7987, 0.8459], ["O", 0.4149, 0.5579, 0.8255], ["Ga", 0.8399, 0.0884, 0.7108], ["O", 0.0368, 0.276, 0.8488], ["O", 0.5386, 0.6016, 0.7198], ["Ga", 0.79, 0.5897, 0.7903], ["O", 0.8185, 0.7944, 0.6136], ["Ga", 0.5854, 0.7501, 0.7421], ["Ga", 0.1852, 0.4047, 0.5225], ["Ga", 0.9627, 0.3263, 0.9008], ["O", 0.587, 0.0837, 0.9821], ["O", 0.4843, 0.7205, 0.9445], ["Ga", 0.3318, 0.4755, 0.6134], ["Ga", 0.8934, 0.4141, 0.6264], ["Ga", 0.2637, 0.2282, 0.758], ["O", 0.7698, 0.8562, 0.4857], ["O", 0.448, 0.4754, 0.9034], ["O", 0.7962, 0.9537, 0.9469], ["O", 0.9023, 0.4148, 0.462], ["O", 0.0005, 0.2073, 0.9375], ["O", 0.9984, 0.9716, 0.8977], ["O", 0.8182, 0.0445, 0.638], ["Ga", 0.7016, 0.2206, 0.8573], ["O", 0.3661, 0.8983, 0.4615], ["Ga", 0.6587, 0.8815, 0.5336], ["O", 0.9346, 0.7212, 0.528], ["O", 0.0466, 0.9504, 0.6421], ["O", 0.8237, 0.7217, 0.6992], ["Ga", 0.6789, 0.0556, 0.6098], ["Ga", 0.808, 0.1449, 0.5376], ["O", 0.5908, 0.3138, 0.7171], ["Ga", 0.3678, 0.8333, 0.8024], ["O", 0.8844, 0.3744, 0.9712], ["O", 0.0006, 0.488, 0.9036], ["Ga", 0.9938, 0.2124, 0.7974], ["O", 0.0317, 0.3156, 0.6374], ["O", 0.3812, 0.6359, 0.615], ["O", 0.1627, 0.2552, 0.5448], ["O", 0.2084, 0.9275, 0.7199], ["O", 0.2856, 0.3717, 0.4794], ["O", 0.9162, 0.6759, 0.7732], ["O", 0.1529, 0.663, 0.5722], ["O", 0.7857, 0.5275, 0.5373], ["O", 0.2695, 0.8739, 0.6184], ["Ga", 0.4337, 0.4051, 0.5257], ["O", 0.1923, 0.0669, 0.9641], ["Ga", 0.3648, 0.3489, 0.9237], ["Ga", 0.7173, 0.7584, 0.6564], ["Ga", 0.1953, 0.6236, 0.6929], ["O", 0.3075, 0.4677, 0.5551], ["O", 0.4322, 0.9841, 0.9018], ["Ga", 0.2865, 0.7326, 0.5852], ["O", 0.0223, 0.7364, 0.8502], ["O", 0.3371, 0.7058, 0.6921], ["O", 0.7507, 0.4678, 0.7542], ["O", 0.831, 0.0901, 0.8462], ["O", 0.6666, 0.1086, 0.8965], ["O", 0.233, 0.6312, 0.8937], ["Ga", 0.0678, 0.8864, 0.6913], ["Ga", 0.0411, 0.2347, 0.587], ["O", 0.9686, 0.1366, 0.5479], ["O", 0.2337, 0.8718, 0.895], ["O", 0.6727, 0.7211, 0.5483], ["O", 0.5258, 0.4738, 0.4878], ["Ga", 0.9128, 0.8837, 0.5184], ["O", 0.558, 0.0043, 0.5059], ["Ga", 0.3755, 0.8363, 0.9236], ["O", 0.6657, 0.1667, 0.5677], ["O", 0.3948, 0.828, 0.555], ["Ga", 0.0717, 0.8213, 0.8969], ["O", 0.1402, 0.5835, 0.7443], ["O", 0.2447, 0.7278, 0.8025], ["Ga", 0.52, 0.1244, 0.544], ["O", 0.6808, 0.0686, 0.7287], ["O", 0.1985, 0.7722, 0.4979], ["Ga", 0.0864, 0.6556, 0.5207], ["O", 0.9237, 0.9461, 0.7123], ["O", 0.792, 0.9783, 0.5498], ["Ga", 0.0807, 0.7005, 0.7905], ["Ga", 0.1504, 0.5272, 0.9247], ["Ga", 0.8712, 0.3825, 0.7264], ["O", 0.6245, 0.8398, 0.695], ["Ga", 0.549, 0.5821, 0.9251], ["Ga", 0.7269, 0.4684, 0.883], ["Ga", 0.9086, 0.9316, 0.6114], ["O", 0.4014, 0.1519, 0.7525], ["O", 0.7899, 0.2613, 0.4995], ["Ga", 0.097, 0.0955, 0.5135], ["O", 0.2893, 0.3146, 0.6226], ["O", 0.8903, 0.5791, 0.616], ["O", 0.5021, 0.3793, 0.784], ["O", 0.6011, 0.1317, 0.6535], ["O", 0.0104, 0.9116, 0.5675], ["Ga", 0.8269, 0.0225, 0.8989], ["O", 0.6209, 0.3679, 0.8555], ["O", 0.6394, 0.6413, 0.4633], ["Ga", 0.5367, 0.09, 0.9286], ["O", 0.1973, 0.1276, 0.877], ["O", 0.6424, 0.669, 0.7889], ["O", 0.3619, 0.3844, 0.9824], ["Ga", 0.7582, 0.0454, 0.7942], ["O", 0.6198, 0.6388, 0.6401], ["Ga", 0.6071, 0.4859, 0.6154], ["Ga", 0.1283, 0.4373, 0.7684], ["Ga", 0.1742, 0.3444, 0.6632], ["Ga", 0.2979, 0.0073, 0.8692], ["Ga", 0.6748, 0.2668, 0.672], ["Ga", 0.829, 0.6671, 0.5687], ["Ga", 0.5779, 0.0051, 0.6918], ["Ga", 0.1568, 0.9734, 0.7743], ["O", 0.9285, 0.4753, 0.6848], ["O", 0.9996, 0.9809, 0.485], ["O", 0.8339, 0.5385, 0.8419], ["O", 0.6331, 0.6137, 0.8763], ["O", 0.449, 0.8422, 0.7524], ["O", 0.0458, 0.856, 0.7724], ["Ga", 0.097, 0.0841, 0.9215], ["O", 0.8281, 0.2483, 0.6955], ["Ga", 0.9314, 0.6331, 0.6697]]}, "definitions": "The barrier for holes is the channel's valence edge less the insulator's, and that for electrons is the insulator's conduction edge less the channel's. By our own rule, the glass's valence edge passes over one filled level for every 20 anions, which in oxides usually puts it 0.2 to 0.7 eV under the highest, and with nitrogen can put it further. Its conduction edge passes over up to as many empty levels that are spread over fewer than ten atoms.", "run_times": ["r²SCAN and HSE06 on the channel's crystal in our DFT code (8 atoms): 46 s on 16 vCPUs (Intel Xeon).", "melt, quench and vibrations of the glass with PET-MAD, 6 runs (125 atoms): 2,142 to 2,286 s each on 4 vCPUs (AMD EPYC).", "r²SCAN relaxation of the glass in our DFT code, 6 runs (125 atoms): 135 to 645 s each on 16 vCPUs (AMD EPYC, Intel Xeon).", "levels of the glass in our DFT code, once with HSE06 and twice with dielectric-dependent PBE0, 6 runs (125 atoms): 434 to 827 s each on 16 vCPUs (AMD EPYC).", "melt and quench of the insulator on the channel with PET-MAD, 10 runs (255 atoms): 990 to 4,998 s each on 16 vCPUs (AMD EPYC).", "r²SCAN relaxation of the stack in our DFT code, 10 runs (255 atoms): 244 to 381 s each on 16 vCPUs (AMD EPYC, Intel Xeon)."]}